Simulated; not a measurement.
{"formula": "LiAgSn2Cl6", "space_group": "R3", "property": "effective masses", "method": {"name": "r²SCAN+rVV10 without spin–orbit coupling or phonons, as the bare bands' conductivity masses, averaged over each edge's carriers at 300 K", "program": "The DFT code and BoltzTraP2 26.3.1", "known_error": "We have no test on bands as narrow as its holes', whose masses depend strongly on the functional, and whose real carriers often hop as small polarons, while in our tests the electrons' masses of 12 semiconductors were 8% off HSE06's."}, "notes": ["A carrier's mass is the harmonic mean over directions.", "The distance to the next band is the least at one k-point, among the states within 0.1 eV of the edge.", "Spin–orbit coupling on its heavy atoms can change the masses markedly.", "Coordinates of k are in the reciprocal axes of the conventional cell.", "The remaining notes are on the crystal's structure and ground state.", "r²SCAN+rVV10 puts Cu's and Ag's filled d levels too high, so such a compound's gap is typically 1 to 2 eV too narrow, and can close."], "caution": "Some of these results are doubtful; see the notes after them.", "structure": {"cell": {"a": 7.12, "c": 17.751}, "sites": [["Li", "3a", 0, 0, 0], ["Ag", "3a", 0, 0, 0.4895], ["Sn", "3a", 0, 0, 0.1993], ["Sn", "3a", 0, 0, 0.6932], ["Cl", "9b", 0.0106, 0.4151, 0.2678], ["Cl", "9b", 0.0453, 0.7498, 0.0999]], "relaxed_in": "r²SCAN+rVV10", "starting_structure": "a calculated one from the Alexandria database"}, "values": {"electron_mass_mₑ": 1.4, "electron_masses_by_direction_mₑ": {"in the ab plane": 1.4, "along c": 1.3}, "electron_density_of_states_mass_mₑ": 4.3, "effective_density_of_conduction_states_at_300_K_per_cm3": 2.2e+20, "conduction_bottom_at": "zone-boundary point k = (0, 0.5, 1)", "distance_to_the_next_conduction_band_eV": 0.26, "hole_mass_mₑ": 5.8, "hole_masses_by_direction_mₑ": {"in the ab plane": 5.0, "along c": 8.5}, "hole_density_of_states_mass_mₑ": 12, "effective_density_of_valence_states_at_300_K_per_cm3": 1e+21, "valence_top_at": "near k = (0.14, 0.01, 0.48)", "distance_to_the_next_valence_band_eV": 0.0}, "ground_state": {"method": "r²SCAN+rVV10", "program": "dft", "energy_above_hull_meV_per_atom": 35, "magnetic_order": "none"}, "notes_on_the_results": {"notes": ["HSE06 puts the valence top at Γ, so the holes' masses may differ from these."]}, "run_times": {"this_property": ["r²SCAN+rVV10 single point with band energies, 3 runs (10 atoms, 50 k-points): from 5 s (bands at 1 k-point) to 17 s (bands at 40 k-points) on 4 vCPUs, summing to 37 s.", "r²SCAN+rVV10 single point with band energies, 4 runs (10 atoms, 50 k-points): from 15 s (bands at 265 k-points) to 36 s (bands at 320 k-points) on 16 vCPUs, summing to 1.7 min.", "BoltzTraP2, band interpolation and Boltzmann transport (10 atoms, 6 bands, 560 irreducible k-points): 29 s on 4 vCPUs (Intel Xeon).", "Together these used 31 vCPU-minutes."]}}